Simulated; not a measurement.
{"formula": "Na2AgCdCl5", "space_group": "Cmc2_1", "property": "Bader charges", "method": {"name": "r²SCAN+rVV10, with Bader's analysis of the density", "program": "our DFT code", "known_error": "In our tests on over 100 crystals, our DFT code's and VASP's mean charges of an element differed by 0.01 e in the median, and by about 0.3 e at most, in perchlorates, where our DFT code's match a calculation with all the electrons."}, "notes": ["Sites are numbered by element in the order of the structure's list, and are given only where an element's atoms differ by 0.05 e or more.", "A Bader charge is not an oxidation state: in a salt it's usually smaller, and in an alloy it also counts how the atoms share the space.", "Our own script averages the atoms' charges, and gives any maximum of the density on a bond between two like atoms of a non-metal or metalloid to those atoms.", "The remaining notes are on the crystal's structure and ground state.", "r²SCAN+rVV10 puts Cu's and Ag's filled d levels too high, so such a compound's gap is typically 1 to 2 eV too narrow, and can close."], "structure": {"cell": {"a": 3.855, "b": 16.224, "c": 13.62}, "sites": [["Na", "4a", 0, 0.0707, 0], ["Na", "4a", 0, 0.139, 0.3886], ["Ag", "4a", 0, 0.4448, 0.2242], ["Cd", "4a", 0, 0.244, 0.6253], ["Cl", "4a", 0, 0.0871, 0.5971], ["Cl", "4a", 0, 0.248, 0.984], ["Cl", "4a", 0, 0.2735, 0.2569], ["Cl", "4a", 0, 0.3981, 0.6386], ["Cl", "4a", 0, 0.488, 0.889]], "relaxed_in": "r²SCAN+rVV10", "starting_structure": "a calculated one from the Alexandria database"}, "values": {"mean_charges_e": {"Na": 0.89, "Ag": 0.59, "Cd": 1.21, "Cl": -0.72}, "charges_of_unlike_sites_e": {"Cl1": -0.66, "Cl2": -0.74, "Cl3": -0.67, "Cl4": -0.73, "Cl5": -0.77}, "mean_basin_volumes_Å3": {"Na": 9.9, "Ag": 22.1, "Cd": 15.7, "Cl": 30.9}}, "ground_state": {"method": "r²SCAN+rVV10", "program": "our DFT code", "energy_above_hull_meV_per_atom": 42, "magnetic_order": "none"}, "run_times": {"this_property": ["Our DFT code, r²SCAN+rVV10 single point with Bader charges (18 atoms, 120 k-points): 29 s on 16 vCPUs (Intel Xeon)."]}}